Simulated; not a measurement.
{"formula": "RhPd2Pt2", "space_group": "C2/m", "property": "orbital make-up of the electronic states", "method": {"name": "r²SCAN, with Löwdin's projections of the states", "program": "our DFT code", "known_error": "In our tests on 61 crystals, our DFT code and VASP agreed within 0.05 eV on a centre and 1 point on a share nine times in ten, but another choice of orbitals often changes a share by 10 to 60% of itself, and typically moves a centre by 0.1 eV, or by 0.3 for an early metal's d and 0.7 for a metal's p."}, "notes": ["Our DFT code projects the states on free atoms' orbitals, made orthogonal by Löwdin's method, and our own script averages over energy, so counts and shares are approximate.", "A shell's centre is the mean energy of the middle 80% of its filled states, over all its element's atoms, and its marks are the means around their 10% and 90% points. Its count includes its share of the bonds, so a formally empty shell has one too.", "Energies are from the Fermi level, and states are counted down to −12 eV. A shell may have gaps between its marks, so its centre is a mean and needn't be a level. Weight in a distant band can pull a mark far out, and the centre too.", "Densities of states are of both spins, and are converged to about 5%, except beside narrow peaks and in dips. Those at the Fermi level are averaged over about 0.1 eV, so beside a steep edge they take in its tail.", "The rest of the states lies in shells that aren't named, such as most elements' outer s, or in no orbital, as between the atoms. Most metals' empty p shells aren't projected on, so their neighbours' counts and shares take in part of that weight.", "These states are calculated without spin–orbit coupling, which would split Pt 5d.", "The remaining notes are on the crystal's structure and ground state.", "The magnetic orders were compared without spin–orbit coupling, which is strong on Rh, and can change which is lowest.", "r²SCAN can give a metal moments that are too large, or that the real one lacks, and can choose the wrong order."], "values": {"filled_shells": {"Rh 4d": {"electrons_per_atom": 8.1, "centre_eV": -2.6, "lower_mark_eV": -5.3, "upper_mark_eV": -0.4}, "Pd 4d": {"electrons_per_atom": 9.2, "centre_eV": -2.94, "lower_mark_eV": -5.3, "upper_mark_eV": -0.7}, "Pt 5d": {"electrons_per_atom": 8.9, "centre_eV": -3.28, "lower_mark_eV": -5.6, "upper_mark_eV": -0.6}}, "states_at_the_fermi_level_per_eV_per_atom": 1.23, "mean_states_per_eV_per_atom_in_ranges_from_the_fermi_level": {"−1.5 to 0 eV": 1.46, "−0.3 to 0 eV": 1.59, "0 to 0.3 eV": 0.98, "0 to 1.5 eV": 0.63}, "shares_at_the_fermi_level_percent": {"Pt 5d": 39, "Pd 4d": 31, "Rh 4d": 24, "the rest": 6}, "states_at_the_fermi_level_per_eV_per_atom_of_its_element": {"Rh 4d": 1.48, "Pd 4d": 0.95, "Pt 5d": 1.2}}, "structure": {"cell": {"a": 8.748, "b": 3.9, "c": 6.182, "beta": 135.04}, "sites": [["Rh", "2a", 0, 0, 0], ["Pd", "4i", 0.3988, 0, 0.5989], ["Pt", "4i", 0.2021, 0, 0.8038]], "relaxed_in": "r²SCAN", "starting_structure": "a calculated one from the Alexandria database"}, "ground_state": {"method": "r²SCAN", "program": "our DFT code", "energy_above_hull_meV_per_atom": 28, "magnetic_order": "ferromagnetic"}, "notes_on_the_results": {"notes": ["Within 1.5 eV of the Fermi level the density of states, per eV and atom and averaged over about 0.1 eV, is highest (1.74) at −0.30 eV. Within 1.5 eV of the Fermi level it is lowest (0.25) at the upper end of that range."]}, "run_times": {"this_property": ["Our DFT code, r²SCAN single point with density of states (5 atoms, 11×11×11 k-mesh, 20×20×20 k-mesh for the density of states, spin-polarised): 59 s on 16 vCPUs (AMD EPYC)."]}}